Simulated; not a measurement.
{"material": "amorphous Si₅₈Ca₄₂ oxynitride with 37% N", "family": "silicate glasses and oxynitrides", "design": {"base": "Si", "second": "Ca", "second_percent": 42, "third": null, "third_percent": 0, "fourth": null, "fourth_percent": 0, "nitrogen": 37}, "nominal_atomic_percent": {"Ca": 18.0, "N": 21.14, "O": 36.0, "Si": 24.86}, "method": "One cell of this glass, which learned potentials quenched from the melt and DFT then relaxed. One cell's values scatter about the glass's. Springs kept the hot anions from pairing. So fast a quench leaves more disorder than a real glass has, and the composition may really crystallise or unmix. VASP then calculated the cells in r²SCAN+rVV10 at one k-point, without spin. A cell counts as relaxed if no force is over 0.15 eV/Å. A learned potential proposes how the ions follow a strain or a field, and directions in which it slides are pinned. That can leave one cell's modulus a fifth too high. The moduli are Voigt's averages, an upper bound. Neighbours are counted within 1.32 times the cation's usual distance to its three nearest anions, and their means are over the cations. The mean bond length averages each kind of bond's median. The formation energy is from the elements' crystals and molecules, whose runs had their own cutoff and k-meshes, with no correction. The electrons' responses are plain r²SCAN's. The spectrum is of independent electrons on a finer mesh, with the empty bands raised by HSE06's shift. Tauc's line is fitted where α is 30,000 to 200,000 per cm, and no gap is given where it ends well below the cells' lowest transitions. The index is at 633 nm, from ε∞ in a finite field, with that spectrum's dispersion.", "check_against_measurements": {"summary": "Against measurements on dense films and bulk glasses of oxides and oxynitrides, this method's mean error, and its root-mean-square error in a change, were: density 1% low and 5% (45 cases); Young's modulus 18% low and 21% (29 cases); index 1% high and 3% (34 cases); dielectric constant κ 3% low and 37% (76 cases); Tauc gap 13% low and 23% (31 cases, and 1 with no value). Over amorphous materials of all sorts, they were 1% high and 2% for 50 bond lengths, and 1% high and 13% for 53 coordination numbers. No formation energy or thermal conductivity was compared.", "properties": {"density": {"bar": "met", "least_change_taken_as_resolved": "12%"}, "Young's modulus": {"bar": "missed, with an error in a change of 21% (23% among films), against a bar of 11% and 64% for predicting no change", "least_change_taken_as_resolved": "26%"}, "refractive index": {"bar": "missed, with an error in a change of 4.1% among films, against a bar of 3.5% and 19% for predicting no change", "least_change_taken_as_resolved": "7%"}, "dielectric constant κ": {"bar": "missed, with an error in a change of 37% (45% among films), against a bar of 15% and 90% for predicting no change", "least_change_taken_as_resolved": "45%"}, "Tauc gap": {"bar": "missed, with an error in a change of 23%, against a bar of 9% and 39% for predicting no change", "least_change_taken_as_resolved": "26%"}, "mean bond length": {"bar": "missed, with an error in a change of 2.7% among films, against a bar of 2% and 22% for predicting no change", "least_change_taken_as_resolved": "4%"}, "mean coordination number": {"bar": "missed, with an error in a change of 13% (15% among films), against a bar of 10% and 69% for predicting no change", "least_change_taken_as_resolved": "17%"}}}, "atoms_in_the_cell": {"Ca": 19, "N": 22, "O": 36, "Si": 25}, "density_g_per_cm3": 2.875, "youngs_modulus_gpa": 88.427, "mean_coordination": 4.909, "mean_bond_length_angstrom": 2.098, "formation_energy_ev_per_atom": -2.449, "static_dielectric_constant": 9.684, "refractive_index": 1.791, "tauc_gap_ev": 5.115, "bulk_modulus_gpa": 73.199, "shear_modulus_gpa": 34.045, "electronic_dielectric_constant": 3.128, "hse06_gap_between_levels_at_gamma_ev": 4.399, "failures": [], "structure_from_the_learned_potential": {"cubic_cell_side_angstrom": 11.089, "positions_angstrom": {"Ca": [[1.019, 8.765, 6.698], [5.063, 7.903, 9.827], [7.262, 2.024, 7.957], [10.645, 9.766, 3.441], [10.216, 0.061, 8.355], [8.728, 7.62, 9.054], [6.295, 10.919, 10.369], [9.769, 3.311, 6.296], [4.586, 9.307, 6.937], [0.636, 6.198, 3.979], [5.166, 3.992, 10.302], [7.931, 0.648, 2.253], [1.688, 3.283, 8.506], [4.427, 4.469, 3.352], [5.263, 0.963, 5.007], [1.3, 8.044, 0.603], [3.777, 10.132, 1.506], [7.434, 6.706, 4.345], [10.775, 3.325, 2.607]], "N": [[3.954, 10.464, 9.259], [5.998, 2.498, 3.22], [7.065, 7.101, 11.053], [10.271, 0.003, 1.158], [2.794, 10.589, 5.842], [7.944, 4.026, 4.626], [1.782, 8.237, 4.445], [3.51, 1.601, 7.48], [1.677, 10.314, 10.996], [2.028, 8.268, 9.21], [1.046, 1.924, 6.434], [1.562, 1.678, 1.26], [3.166, 3.53, 5.361], [4.003, 6.924, 7.112], [10.274, 3.866, 0.13], [4.068, 3.111, 1.181], [7.619, 8.149, 2.5], [5.742, 2.814, 6.303], [6.577, 5.164, 2.404], [8.483, 2.944, 2.049], [1.66, 10.671, 3.115], [1.834, 4.051, 10.761]], "O": [[6.679, 8.818, 8.441], [8.522, 9.644, 6.671], [3.925, 4.169, 7.946], [5.674, 0.706, 1.234], [6.174, 10.89, 6.754], [8.737, 10.925, 4.164], [10.448, 3.182, 8.478], [10.832, 7.279, 7.997], [5.519, 9.117, 0.641], [9.055, 1.129, 6.539], [4.228, 5.924, 9.68], [5.836, 5.373, 5.564], [10.741, 10.244, 5.739], [7.461, 4.482, 11.041], [7.897, 11.086, 8.768], [8.992, 6.01, 1.502], [10.136, 8.441, 1.326], [7.962, 9.815, 0.514], [2.999, 1.892, 10.041], [3.016, 7.659, 1.962], [3.991, 6.577, 4.272], [0.405, 6.333, 10.426], [3.955, 9.324, 3.753], [9.851, 7.328, 3.698], [1.879, 5.697, 8.305], [5.493, 1.763, 9.396], [5.878, 7.955, 5.508], [1.489, 10.808, 8.146], [7.795, 4.2, 7.264], [1.428, 2.288, 3.729], [0.097, 1.363, 10.112], [8.641, 2.279, 10.334], [3.76, 1.107, 2.925], [0.4, 4.162, 4.946], [0.663, 5.374, 1.853], [9.939, 9.369, 9.926]], "Si": [[2.437, 9.878, 4.376], [6.959, 8.469, 0.994], [3.548, 5.774, 8.228], [3.216, 7.827, 3.536], [4.964, 1.937, 2.019], [9.226, 10.845, 5.693], [4.904, 6.714, 5.737], [10.23, 2.699, 9.96], [4.13, 3.078, 6.676], [0.574, 4.933, 0.279], [6.853, 4.064, 5.943], [2.62, 2.755, 0.346], [7.276, 10.103, 7.632], [2.293, 9.943, 9.452], [2.139, 0.702, 6.847], [4.051, 1.09, 9.038], [2.097, 1.146, 2.803], [1.567, 3.008, 5.238], [8.618, 3.439, 0.472], [0.992, 6.94, 8.961], [9.139, 7.458, 2.255], [0.638, 0.477, 0.384], [7.37, 5.797, 1.041], [7.275, 3.677, 3.084], [9.622, 9.767, 0.357]]}}, "structure_relaxed_by_dft": {"cubic_cell_side_angstrom": 11.068, "positions_angstrom": {"Ca": [[1.078, 8.72, 6.671], [5.025, 7.904, 9.902], [7.269, 2.006, 7.951], [10.643, 9.715, 3.445], [10.192, 11.043, 8.373], [8.703, 7.546, 9.067], [6.294, 10.896, 10.375], [9.765, 3.313, 6.319], [4.581, 9.248, 6.952], [0.73, 6.197, 4.02], [5.149, 3.982, 10.244], [7.914, 0.625, 2.269], [1.701, 3.273, 8.479], [4.393, 4.477, 3.305], [5.208, 0.939, 5.006], [1.282, 8.026, 0.59], [3.738, 10.186, 1.453], [7.436, 6.677, 4.351], [10.596, 3.484, 2.728]], "N": [[3.957, 10.44, 9.265], [5.953, 2.51, 3.252], [7.045, 7.099, 0.004], [10.252, 11.067, 1.152], [2.818, 10.555, 5.833], [7.947, 4.007, 4.604], [1.815, 8.254, 4.382], [3.509, 1.592, 7.453], [1.654, 10.28, 10.959], [2.043, 8.237, 9.184], [1.038, 1.904, 6.392], [1.584, 1.661, 1.223], [3.169, 3.51, 5.325], [3.914, 6.891, 7.006], [10.25, 3.853, 0.152], [4.068, 3.122, 1.165], [7.647, 8.123, 2.534], [5.748, 2.789, 6.29], [6.547, 5.154, 2.413], [8.412, 2.918, 2.025], [1.624, 10.704, 3.133], [1.832, 4.055, 10.728]], "O": [[6.643, 8.766, 8.432], [8.501, 9.611, 6.659], [3.921, 4.161, 7.91], [5.647, 0.716, 1.249], [6.145, 10.847, 6.759], [8.763, 10.904, 4.166], [10.465, 3.249, 8.473], [10.81, 7.27, 7.974], [5.509, 9.116, 0.715], [9.061, 1.114, 6.562], [4.256, 5.93, 9.607], [5.8, 5.336, 5.512], [10.744, 10.19, 5.759], [7.433, 4.475, 11.013], [7.883, 11.033, 8.771], [8.971, 5.963, 1.525], [10.129, 8.409, 1.345], [7.944, 9.797, 0.548], [3.011, 1.907, 10.003], [3.042, 7.691, 1.884], [3.994, 6.587, 4.188], [0.381, 6.317, 10.405], [3.964, 9.364, 3.69], [9.889, 7.264, 3.709], [1.867, 5.669, 8.293], [5.504, 1.747, 9.375], [5.868, 7.923, 5.486], [1.496, 10.773, 8.121], [7.77, 4.204, 7.249], [1.37, 2.37, 3.676], [0.097, 1.355, 10.066], [8.631, 2.282, 10.273], [3.72, 1.148, 2.937], [0.396, 4.19, 4.988], [0.667, 5.387, 1.866], [9.909, 9.295, 9.929]], "Si": [[2.45, 9.899, 4.348], [6.951, 8.458, 1.049], [3.534, 5.77, 8.172], [3.241, 7.86, 3.461], [4.941, 1.952, 2.035], [9.234, 10.81, 5.702], [4.873, 6.685, 5.672], [10.231, 2.71, 9.937], [4.132, 3.067, 6.646], [0.571, 4.919, 0.294], [6.842, 4.043, 5.915], [2.62, 2.758, 0.335], [7.256, 10.055, 7.629], [2.293, 9.919, 9.43], [2.138, 0.693, 6.821], [4.055, 1.084, 9.011], [2.052, 1.196, 2.793], [1.56, 3.009, 5.218], [8.587, 3.418, 0.455], [0.987, 6.918, 8.946], [9.152, 7.411, 2.277], [0.634, 0.475, 0.374], [7.342, 5.777, 1.05], [7.233, 3.665, 3.077], [9.602, 9.731, 0.377]]}}, "run_times": ["melt and quench on the learned potential PET-MAD-S 1.6 (with VASP's single points, to correct its pressure), 6 runs (96 to 105 atoms): 6,499 to 9,101 s each on 4 vCPUs (AMD EPYC).", "r²SCAN+rVV10 relaxation in VASP, 6 runs (96 to 105 atoms): 372 to 745 s each on 16 vCPUs (AMD EPYC).", "r²SCAN response to a field in VASP, 4 runs (96 to 105 atoms): 751 to 2,858 s each on 16 vCPUs (AMD EPYC, Intel Xeon).", "r²SCAN+rVV10 force constants in VASP, 4 runs (96 to 105 atoms): 460 to 1,428 s each on 16 vCPUs (AMD EPYC, Intel Xeon).", "r²SCAN+rVV10 elastic constants in VASP, 6 runs (96 to 105 atoms): 749 to 1,334 s each on 16 vCPUs (AMD EPYC, Intel Xeon).", "HSE06 levels in VASP, 4 runs (96 to 105 atoms): 130 to 263 s each on 16 vCPUs (AMD EPYC, Intel Xeon).", "r²SCAN optical spectrum in VASP, 4 runs (96 to 105 atoms): 668 to 969 s each on 16 vCPUs (AMD EPYC)."]}